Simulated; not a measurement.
{"formula": "ZrNiSn", "space_group": "F-43m", "property": "the elastic constants, and the bulk, shear and Young's moduli", "method": {"name": "small strains, starting from the crystal as relaxed in optB88-vdW", "program": "VASP 6.6.1", "run_in": "optB88-vdW", "as_run": ["VASP strained the relaxed crystal, in optB88-vdW."], "in_general": "The cell is strained slightly along each independent direction, its atoms are relaxed, and the elastic constants are read from the stresses, in the ground state's own method and magnetic order. The moduli are Hill's means for a dense polycrystal at 0 K. They say how a perfect crystal gives at first, and nothing of when it yields or breaks. Our DFT code, VASP or ABINIT gives the forces and stresses, and our own scripts fit the constants to them. Outside our DFT code they also relax the atoms, and they correct VASP's stress for its cutoff."}, "notes": ["VASP strained the relaxed crystal, in optB88-vdW."], "values": {"bulk_modulus_in_GPa": 124, "shear_modulus_in_GPa": 72, "Young's_modulus_in_GPa": 181}, "structure": {"cell": {"a": 6.14}, "sites": [["Zr", "4a", 0, 0, 0], ["Ni", "4c", 0.25, 0.25, 0.25], ["Sn", "4b", 0.5, 0.5, 0.5]], "relaxed_in": "optB88-vdW", "starting_structure": "a calculated one from the Materials Project"}, "notes_on_the_results": {"notes": ["Elastic constants in GPa (atoms relaxed under strains of about 1%): C₁₁ = 233, C₁₂ = 68.8, C₄₄ = 65.8.", "A polycrystal, by Hill's mean: bulk modulus 124 GPa, shear modulus 71.9 GPa, Young's modulus 181 GPa, Poisson's ratio 0.26."]}, "run_times": {"this_calculation": ["The learned potential PET-OMat, finite-difference Hessian to precondition DFT's relaxation, 2 runs (3 atoms): 8 s each on 4 vCPUs (Intel Xeon).", "VASP, optB88-vdW relaxation in a fixed cell for the elastic constants, 2 runs (3 atoms, 1,024 k-points, 3 steps): 2.1 to 2.8 min each on 16 vCPUs (Intel Xeon).", "Together these used 79 vCPU-minutes."]}}